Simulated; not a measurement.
{"formula": "Ba2SrBiO6", "space_group": "R-3", "property": "magnetic ground state among collinear orders", "method": {"name": "r²SCAN", "program": "dft", "known_error": "On oxides and halides that come out as metals without a U in our tests, it told rightly whether a magnet has a net moment or is an antiferromagnet in 25 of 44, and gave moments to 32 of 38 that have no magnetic order. Its competing phases and elements may have used any of our builds. Put on one zero, their energies agreed within 0.13 meV per atom in nine of ten, but about one magnetic run in fifty ended in another state."}, "notes": ["The moments are spins alone, and a site's is that within a sphere whose radius is about 0.4 of its atom's shortest bond.", "The values with spin–orbit coupling rest on a further run, with no atom moved and the spins started along c. All the others leave it out.", "r²SCAN can give a metal moments that are too large, or that the real one lacks, and can choose the wrong order."], "caution": "Some of these results are doubtful; see the notes after them.", "values": {"magnetic_order": "ferromagnetic", "kind_of_order_is_decided_in_this_method": true, "net_moment_μB_per_formula_unit": 1.0, "magnetisation_T": 0.067, "site_moments_μB": {"O": 0.16}, "spin_polarisation_at_fermi_level_percent": -100, "whole_band_gap_of_the_insulating_spin_eV": 3.21, "with_spin_orbit": {"sizes_of_spin_moments_μB": {"O": 0.16}, "net_spin_moment_μB_per_formula_unit": 1.0}, "without_it_on_the_same_k_points": {"sizes_of_spin_moments_μB": {"O": 0.16}, "net_spin_moment_μB_per_formula_unit": 1.0}, "list_of_orders": [{"order": "parallel spins", "energy_meV_per_magnetic_atom": 0}, {"order": "no moments", "energy_meV_per_magnetic_atom": 10.0}]}, "structure": {"cell": {"a": 6.323, "c": 14.965}, "sites": [["Ba", "6c", 0, 0, 0.2556], ["Sr", "3a", 0, 0, 0], ["Bi", "3b", 0, 0, 0.5], ["O", "18f", 0.0326, 0.44, 0.2472]], "relaxed_in": "r²SCAN", "starting_structure": "a calculated one from the Alexandria database"}, "ground_state": {"method": "r²SCAN", "program": "dft", "energy_above_hull_meV_per_atom": 67}, "notes_on_the_results": {"notes": ["By their coarse meshes of k-points, the list's energies can be several meV off.", "The polarisation is averaged over about 0.1 eV, and is negative since it favours the minority spin.", "This is the lowest state found from eight collinear starts. The list's distances and energies, per O, are from rougher runs with fewer k-points, on the structure relaxed from parallel spins. With the full k-points, and relaxed only where that promised a gain, the best other state lies 9.9 meV per O higher.", "It is a half-metal, with its gap in the majority spin. The crystal's carriers and moments are those of holes in its anions' p bands. A functional without exact exchange spreads such holes too far, and so can a hybrid on the same symmetric structure. A real crystal would probably trap them, on single anions or in bonds between two, and not be a magnetic metal."]}}